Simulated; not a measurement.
{"formula": "SrLa2Al2O7", "space_group": "I4/mmm", "property": "point defect", "of": {"defect": "Mg on La's site"}, "method": {"name": "r²SCAN supercell at one k-point, searched from several starting structures in PBEsol, corrected for its size, and set against HSE06's band edges", "program": "VASP 6.6.1, with our DFT code for the band edges and the permittivity, and pydefect 0.10.1 for the correction", "known_error": "Twenty-four acceptors' levels were 0.26 eV from measured ones on average, and mostly too deep, and localised holes were up to 0.8 eV too deep; formation energies were 0.5 eV off for Schottky and Frenkel pairs, nearly all in halides, and a like calculation of neutral oxygen vacancies was 0.8 eV off."}, "notes": ["Charges from +1 to −1 were calculated, in a supercell of 108 atoms whose images lie 11.3 Å apart. There, at one mean-value k-point, away from Γ, VASP relaxed nine defect structures with PBEsol, and then, with r²SCAN, the best at each charge that the defect held. A relaxation stops, often at its first step in the second functional, once it is predicted to gain under 4 meV more in the first or 8 meV in the second, and that gain is counted. One that runs out of steps may have up to 50 meV left. The size correction (after Kumagai and Oba) uses a static permittivity of 20 to 26 by axis.", "The remaining notes are on the crystal's structure and ground state.", "The gap in r²SCAN is typically 20 to 30% too narrow, by our tests."], "caution": "Some of these results are doubtful; see the notes after them.", "structure": {"cell": {"a": 3.751, "c": 20.582}, "sites": [["Sr", "2a", 0, 0, 0], ["La", "4e", 0, 0, 0.1801], ["Al", "4e", 0, 0, 0.4107], ["O", "2b", 0, 0, 0.5], ["O", "4e", 0, 0, 0.2992], ["O", "8g", 0, 0.5, 0.099]], "relaxed_in": "r²SCAN", "starting_structure": "a calculated one from the Materials Project"}, "values": {"host_band_gap_eV": 4.38, "stable_charges": [0, -1], "further_charges_may_be_stable": true, "transition_levels": [{"charges": "0/-1", "above_valence_band_eV": 0.77, "below_conduction_band_eV": 3.6, "kind": "hole localised at the defect"}], "formation_energy_with_fermi_level_at_valence_band_top_eV": {"+1": 2.99, "0": 2.75, "-1": 3.52}, "formation_energy_with_fermi_level_in_mid_gap_eV": 1.34, "growth_for_these_energies": {"favours_the_defect": "most", "chemical_potentials_from_elements_at_0_K_eV": {"Mg": -4.85, "La": -7.79}, "in_equilibrium_with": ["the phases into which the crystal would decompose, in its place", "O₂ gas at 1000 K and 1 bar", "solid LaAlO₃ from the Materials Project", "solid SrLaAlO₄ from our own calculations", "solid MgO from the Materials Project", "solid Sr₃Al₄O₉ (structure by analogy)"]}, "unpaired_electrons": {"0": 1, "-1": 0}, "capture_of_a_carrier": {"charge_before": 0, "captures": "electron", "zero_phonon_line_eV": 3.6, "relaxation_energy_eV": 1.06, "mean_phonon_energy_meV": 44, "huang_rhys_factor": 24.3, "classical_barrier_to_nonradiative_capture_eV": 1.52, "emission_peak_if_radiative_eV": 2.54, "emission_width_at_300_K_eV": 0.61}}, "ground_state": {"method": "r²SCAN", "program": "our DFT code", "energy_above_hull_meV_per_atom": 8, "magnetic_order": "none"}, "notes_on_the_results": {"notes": ["Aligned by the mean electrostatic potential, HSE06's valence-band top lies 0.78 eV below r²SCAN's, and its conduction-band bottom 0.28 eV above r²SCAN's, whose gap is 3.31 eV with the supercell's settings. Unless it is said below, a deep level stays put while those edges move, so its depth changes by that edge's shift.", "At the level (0/−1) the hole is localised on a single O (one with 4 La and 1 Mg neighbours). Its energy is taken from the orbital that it empties, in the distorted cell with that orbital filled, since r²SCAN would spread it out, and moves with the valence-band top from r²SCAN to HSE06. It isn't known whether the defect can turn positive, since no starting structure put a second hole into the first one's distortion.", "At a charge of −1, it has 5 O at 2.20 Å, where La had 9 O at 2.45 to 2.69 Å (of which 4 O are now 2.95 Å away), and lies 0.3 Å off the site. At a charge of 0 the defect has the localised hole. 74% of its orbital is on one O, with 14% in all on two more O nearby. The first O's bond to Mg, of 2.19 Å, shortens by 0.10 Å, and its 4 bonds to La, of 2.77 Å, lengthen by between 0.18 and 0.22 Å. The O moves 0.26 Å relative to those neighbours.", "At a charge of +1 it or the atoms near it can rearrange, but the best such structure that was found misses being stable by 0.23 eV where it comes nearest: it has 4 O at 2.03 Å, where La had 9 O at 2.45 to 2.69 Å (of which 5 O are now 2.99 to 3.53 Å away), and lies 0.7 Å off the site, and 2 O atoms have moved 0.6 to 0.7 Å off their sites, and two O have formed a bond of 1.54 Å.", "These energies put the crystal 8 meV per atom above its competing phases of other formulas, which is within the functional's error, so it is taken as level with them, which narrows the chemical potentials' range or fixes them.", "At a charge of 0 the defect can capture an electron from the conduction-band bottom, which frees 3.60 eV. The atoms then move, by 2.9 amu^½ Å in mass-weighted distance, and give 1.06 eV to phonons, so the emission peaks at 2.54 eV. Of that relaxation, 0.36 eV is the correction for the cell's size, mostly for the ions' polarisation beyond it. The motion and its forces are only those within the cell. By the forces that set off that motion, the phonons' mean energy is 44 meV, and so the Huang–Rhys factor is 24. That makes the band 0.51 eV wide at half its height in the cold, and 0.61 eV at 300 K. The two states' parabolas cross 1.5 eV up, which is the classical barrier to capture without light. Any error in HSE06's gap passes into these energies. Stiff modes rule the phonons' mean energy, so the Huang–Rhys factor is a lower bound. In our tests in GaN, this method's emission peaks were 0.15 to 0.9 eV too low.", "Much of the conduction-band bottom lies on La, whose 4f levels r²SCAN misplaces, so the defect's levels are less sure than usual. Not every starting structure settled in the search for a distortion that traps a hole at a charge of −1, so a lower state at a charge of 0 may have been missed.", "By this method a hole also traps itself in the perfect crystal, by 0.51 eV, so no more than the rest of its depth binds it to the defect.", "O₂ is taken as no richer than at 1000 K and 1 bar, and all else is at 0 K. With the Fermi level less than 0.85 eV below the conduction-band bottom its energy is below zero, so it would form until it had pushed the Fermi level back.", "Only the nearest neighbours are listed, so longer bonds may be left out. HSE06 often makes so wide a gap too narrow, by a few tenths of an eV or, in the widest, by over 2 eV, so levels may lie further from one edge or both than is given, and one just inside the true gap may be missed. The edges' error also passes into the formation energies of charged states, and of those with a shallow or localised carrier."]}, "run_times": {"this_property": ["Our DFT code, r²SCAN single point (12 atoms, 72 k-points): 7 s on 4 vCPUs (Intel Xeon Platinum 8488C).", "Our DFT code, HSE06 single point with band energies (12 atoms, 49 k-points, bands at 4 k-points): 49 s on 16 vCPUs (AMD EPYC).", "Our DFT code, r²SCAN single point with band energies (12 atoms, 144 k-points, bands at 4 k-points): 8 s on 4 vCPUs (Intel Xeon).", "Our DFT code, r²SCAN DFPT Γ-point phonons, permittivity and Born charges with their ground state (12 atoms, 72 k-points, further k-points of its own for the field's response): 82 s on 4 vCPUs (Intel Xeon Platinum 8124M).", "pydefect, finite-size charge corrections, 17 runs: 2 to 5 s each on 4 vCPUs, summing to 47 s.", "Its runs, timed or not, include those on the perfect crystal, and any on an element, but not those behind its hull of competing phases."]}}